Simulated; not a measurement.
{"formula": "Ag2Bi2O2SeS", "space_group": "P4mm", "property": "piezoelectric response", "method": {"name": "r²SCAN, from the Berry phases and stresses of strained cells, the Born charges and the vibrations at Γ, at 0 K", "program": "dft", "known_error": "In our tests of r²SCAN on three crystals like wurtzite, d₃₃ was 2 to 20% from the measured one, and a soft crystal's coefficients, or those whose electrons' and atoms' parts largely cancel, can be much further off."}, "notes": ["The coefficients are the independent ones of one domain, in Voigt's notation, with x along a and y in the plane of a and b. e is for a held strain, and d for a free crystal. Both change sign in the inverted crystal.", "The values leave out spin–orbit coupling.", "The remaining notes are on the crystal's structure and ground state.", "The ground state's two gaps alone don't show whether spin–orbit coupling has inverted the bands.", "r²SCAN puts Cu's and Ag's filled d levels too high, so such a compound's gap is typically 0.6 to 1.1 eV too narrow, and can close.", "With spin–orbit coupling a gap in r²SCAN is usually too narrow, unless the bands are inverted, so it needn't be nearer the real one than the gap without."], "caution": "Some of these results are doubtful; see the notes after them.", "values": {"largest_longitudinal_e_C_per_m2": null, "largest_longitudinal_d_pC_per_N": null, "largest_shear_d_pC_per_N": null, "size_of_hydrostatic_d_pC_per_N": null, "largest_longitudinal_g_mV_m_per_N": null, "largest_thickness_coupling_k2_percent": null, "largest_shear_thickness_coupling_k2_percent": null, "largest_clamped_film_e31f_C_per_m2": null, "largest_harvesting_figure_GPa": null, "e_C_per_m2": null, "d_pC_per_N": null}, "structure": {"cell": {"a": 3.967, "c": 9.389}, "sites": [["Ag", "2c", 0.5, 0, 0], ["Bi", "1a", 0, 0, 0.356], ["Bi", "1b", 0.5, 0.5, 0.6194], ["O", "2c", 0.5, 0, 0.4865], ["Se", "1a", 0, 0, 0.7914], ["S", "1b", 0.5, 0.5, 0.1914]], "relaxed_in": "r²SCAN", "starting_structure": "a calculated one from the Open Quantum Materials Database"}, "ground_state": {"method": "r²SCAN", "program": "dft", "energy_above_hull_meV_per_atom": 6, "magnetic_order": "none"}, "notes_on_the_results": {"notes": ["No reliable coefficients were found. With the atoms free, the lowest eigenvalue of the elastic constants, which counts a shear's constant twice, is −130.0 GPa. That rests on the vibration at 9 cm⁻¹, a small error in which would change it greatly, so the calculation can't tell whether the crystal is mechanically stable. The lowest eigenvalue belongs to the strain ε₄, with x along a and y in the plane of a and b. What the strained cells gave in r²SCAN follows. Those numbers are for a cell that is held in this shape, and don't count as results. Elastic constants, with the atoms free and no field: C₁₁ = 145, C₁₂ = 76.3, C₁₃ = 55.1, C₃₃ = 106, C₄₄ = −65.0 and C₆₆ = 55.2 GPa. Piezoelectric stress coefficients, with x along a and y in the plane of a and b: e₁₅ = 64.64, e₃₁ = 0.24 and e₃₃ = 0.24 C/m².", "The lowest vibration at Γ, at 9 cm⁻¹, is too near zero to tell whether the crystal would distort."]}, "run_times": {"this_property": ["r²SCAN DFPT Γ-point phonons, permittivity and Born charges with their ground state (8 atoms, 144 k-points, further k-points of its own for the field's response): 77 s on 16 vCPUs (Intel Xeon).", "r²SCAN DFPT Γ-point phonons with their ground state (8 atoms, 588 k-points): 76 s on 16 vCPUs (Intel Xeon).", "r²SCAN single point with Berry-phase polarisation, 5 runs (8 atoms, 324 k-points): 20 to 47 s each on 4 vCPUs (Intel Xeon), summing to 3.0 min.", "Together these used 53 vCPU-minutes."]}}